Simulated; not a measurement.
{"material": "YLuO₃/PbZr₀.₇₅Sn₀.₂₅O₃ on YLuO₃(001)", "family": "junctions of perovskite oxides", "design": {"substrate": "YLuO3", "face": "001", "first": "YLuO3", "second": "PbZr0.75Sn0.25O3"}, "junction": "YLuO₃/PbZr₀.₇₅Sn₀.₂₅O₃ on YLuO₃(001)", "structure": "perovskite", "substrate": "YLuO₃", "face": "(001)", "method": {"program": "dft", "version": "0.2.0 for most permittivities and relaxations of superlattices", "settings": "PAW at 520 eV. Each layer is relaxed in r²SCAN as a strained bulk crystal. Its band edges are those of a dielectric-dependent hybrid, which is PBE0 with its share of exact exchange set once to the inverse of the layer's electronic permittivity in r²SCAN. r²SCAN adds the shifts from a finer k-mesh and from spin–orbit coupling. The potentials at the atoms of an r²SCAN superlattice line up the two layers, whose middles are held while the interfaces relax, and the barriers are the mean of its two interfaces'."}, "check_against_measurements": {"summary": "The barrier for holes was compared with five measured junctions (Schafranek et al., 2011; Treske et al., 2015; Baniecki et al., 2017; Kim et al., 2019; Hoffmann et al., 2026), which are too few for a verdict. Two of the five are photoemission values that their authors think 0.3 and 0.4 eV too small, and two more junctions were left out since laboratories disagree. Its mean error was 0.58 eV in a value, more than the measured values' mean size of 0.34 eV, and 0.43 eV in a change between two junctions, which beats predicting no change (0.73 eV) only through one of the five. Two barriers calculated as 1.1 eV were measured as 0.16 and 0.30 eV, and one calculated as −0.54 eV as 0.15 eV. HSE06, which hadn't been chosen beforehand, did better on the same five, with 0.37 eV in a value and 0.16 eV in a change. The barrier for electrons did worse than predicting no change, with a mean error of 1.2 eV on six junctions, whose values were derived from valence offsets and gaps, or from tunnelling fits that their authors call underestimates (Kim et al., 2017 and 2019; Cho et al., 2021). Alloys and the gaps are unchecked.", "properties": {"barrier for holes": {"bar": "missed, with too few cases, an error in a change of 0.43 eV, against a bar of 0.35 and 0.73 for predicting no change, and an error in a value of 0.58 eV, against a bar of 0.17", "least_change_taken_as_resolved": "0.75 eV"}}, "failed": {"barrier for electrons": "an error in a change of 0.83 eV, against a bar of 0.13 and 0.27 for predicting no change"}}, "warnings": "An alloy is one small ordered cell, the interfaces are undoped, and the atoms don't vibrate. Whether a layer could be grown, or would relax its strain, separate or take another structure, is untested. Each bulk layer keeps a centre of inversion, so a ferroelectric is calculated unpolarised. The superlattice's free planes can polarise. In five junctions with a titanate, barring their moves in the plane changed the r²SCAN line-up by up to 0.05 eV. Relaxed in the DFT code's r²SCAN, eleven alloys' lattice constants lay from 0.1% below to 0.8% above the interpolated ones, so an alloy's strains can be out by that much. Two B cations in equal amounts are in rock-salt order, whose gap may be far from a random alloy's. The layers share an AO plane at one interface and a BO₂ plane at the other, and the barriers are the mean of the two. Those planes leave no charge even where the cations' valences differ, so any electron gas is left out.", "definitions": "The barrier for electrons is the second layer's conduction edge less the first's, and that for holes is the first's valence edge less the second's. Of the four methods, the last is the result, and the only one that the check against measurements speaks of. The substrate only sets the lattice in the plane. Strain is positive under tension, against a lattice that in an alloy is interpolated linearly between calculated ones.", "barriers_from_the_first_layer_into_the_second_eV": {"r²SCAN": {"electrons": -2.076, "holes": 0.41}, "HSE06": {"electrons": -2.093, "holes": -0.082}, "dielectric-dependent hybrid": {"electrons": -2.287, "holes": -0.41}, "that hybrid with spin–orbit coupling": {"electrons": -2.601, "holes": -0.235}}, "calculated_alignment": "straddling (type I)", "layers": [{"material": "YLuO₃", "is_an_ordered_model_of_an_alloy": false, "strains_along_the_cell_vectors_in_the_plane_percent": [0.0, 0.0], "principal_strains_in_the_plane_percent": [0.0, 0.0], "strain_along_the_growth_percent": 0.63, "mean_bonds_A": {"Lu–O": 2.209}, "warning": "The spin–orbit shift of a valence edge with Lu 4f in it is r²SCAN's, and is too large. In LaLuO₃ the DFT code gives 0.21 eV in r²SCAN, and 0.04 eV in the hybrid itself.", "mean_B_O_B_angles_degrees": {"in the plane": 136.9, "across the plane": 130.7}, "electronic_permittivity_r2scan": 4.14, "share_of_exact_exchange": 0.242, "orbitals_of_the_edges_r2scan": {"valence": {"O 2p": 0.752, "Lu 5p": 0.006, "Lu 4f": 0.241}, "conduction": {"O 2s": 0.219, "O 2p": 0.021, "Lu 5s": 0.011, "Lu 6s": 0.179, "Lu 5d": 0.042, "Y 4s": 0.012, "Y 5s": 0.337, "Y 4d": 0.179}}, "gap_eV": {"r²SCAN": 4.754, "HSE06": 5.878, "dielectric-dependent hybrid": 6.524, "that hybrid with spin–orbit coupling": 6.357}, "structure_before_relaxing_A": {"symbols": ["O", "O", "O", "O", "O", "O", "O", "O", "O", "O", "O", "O", "Lu", "Lu", "Lu", "Lu", "Y", "Y", "Y", "Y"], "cell": [[5.754, 0.0, 0.0], [0.0, 5.754, 0.0], [0.0, 0.0, 8.137]], "positions": [[1.29465, 1.58235, -0.203435], [4.17165, 1.29465, 0.203435], [1.58235, 4.45935, -0.203435], [4.45935, 4.17165, 0.203435], [0.287686, 0.0, 2.03425], [2.589314, 2.877, 2.03425], [1.29465, 1.58235, 4.271935], [4.17165, 1.29465, 3.865065], [1.58235, 4.45935, 4.271935], [4.45935, 4.17165, 3.865065], [-0.287686, 0.0, 6.10275], [3.164686, 2.877, 6.10275], [0.0, 0.0, 0.0], [2.877, 2.877, 0.0], [0.0, 0.0, 4.0685], [2.877, 2.877, 4.0685], [2.877, 0.0, 2.03425], [0.0, 2.877, 2.03425], [2.877, 0.0, 6.10275], [0.0, 2.877, 6.10275]]}, "structure_after_relaxing_A": {"symbols": ["O", "O", "O", "O", "O", "O", "O", "O", "O", "O", "O", "O", "Lu", "Lu", "Lu", "Lu", "Y", "Y", "Y", "Y"], "cell": [[5.754, 0.0, 0.0], [0.0, 5.754, 0.0], [0.0, 0.0, 8.188129]], "positions": [[1.07501, 1.805122, 7.572937], [3.95201, 1.071878, 0.615192], [1.80199, 4.682122, 7.572937], [4.67899, 3.948878, 0.615192], [0.831812, 0.434694, 2.047032], [2.045188, 3.311694, 2.047032], [1.07501, 1.805122, 4.709257], [3.95201, 1.071878, 3.478872], [1.80199, 4.682122, 4.709257], [4.67899, 3.948878, 3.478872], [4.922188, -0.434694, 6.141097], [3.708812, 2.442306, 6.141097], [0.0, -0.0, -0.0], [2.877, 2.877, -0.0], [-0.0, -0.0, 4.094065], [2.877, 2.877, 4.094065], [2.959357, -0.292534, 2.047032], [-0.082357, 2.584466, 2.047032], [2.794643, 0.292534, 6.141097], [0.082357, 3.169534, 6.141097]]}}, {"material": "PbZr₀.₇₅Sn₀.₂₅O₃", "is_an_ordered_model_of_an_alloy": true, "strains_along_the_cell_vectors_in_the_plane_percent": [-1.2, -1.2], "principal_strains_in_the_plane_percent": [-1.2, -1.2], "strain_along_the_growth_percent": 1.11, "mean_bonds_A": {"Zr–O": 2.096, "Sn–O": 2.066}, "mean_B_O_B_angles_degrees": {"in the plane": 157.0, "across the plane": 160.7}, "electronic_permittivity_r2scan": 5.83, "share_of_exact_exchange": 0.172, "orbitals_of_the_edges_r2scan": {"valence": {"O 2p": 0.75, "Pb 6s": 0.24}, "conduction": {"O 2s": 0.197, "O 2p": 0.082, "Zr 5s": 0.011, "Zr 4d": 0.097, "Sn 5s": 0.038, "Pb 6p": 0.568}}, "gap_eV": {"r²SCAN": 3.088, "HSE06": 3.702, "dielectric-dependent hybrid": 3.828, "that hybrid with spin–orbit coupling": 3.521}, "structure_before_relaxing_A": {"symbols": ["O", "O", "O", "O", "O", "O", "O", "O", "O", "O", "O", "O", "Zr", "Zr", "Zr", "Sn", "Pb", "Pb", "Pb", "Pb"], "cell": [[5.754, 0.0, 0.0], [0.0, 5.754, 0.0], [0.0, 0.0, 8.295971]], "positions": [[1.29465, 1.58235, -0.207409], [4.17165, 1.29465, 0.207409], [1.58235, 4.45935, -0.207409], [4.45935, 4.17165, 0.207409], [0.287687, 0.0, 2.073993], [2.589313, 2.877, 2.073993], [1.29465, 1.58235, 4.355395], [4.17165, 1.29465, 3.940577], [1.58235, 4.45935, 4.355395], [4.45935, 4.17165, 3.940577], [-0.287687, 0.0, 6.221979], [3.164687, 2.877, 6.221979], [0.0, 0.0, 0.0], [2.877, 2.877, 0.0], [0.0, 0.0, 4.147986], [2.877, 2.877, 4.147986], [2.877, 0.0, 2.073993], [0.0, 2.877, 2.073993], [2.877, 0.0, 6.221979], [0.0, 2.877, 6.221979]]}, "structure_after_relaxing_A": {"symbols": ["O", "O", "O", "O", "O", "O", "O", "O", "O", "O", "O", "O", "Zr", "Zr", "Zr", "Sn", "Pb", "Pb", "Pb", "Pb"], "cell": [[5.754, 0.0, 0.0], [0.0, 5.754, 0.0], [-0.000814, -0.002411, 8.327524]], "positions": [[1.152309, 1.721365, 8.091779], [4.030839, 1.15677, 0.24116], [1.722347, 4.594819, 8.086364], [4.600876, 4.030224, 0.235745], [0.347751, 0.042056, 2.081189], [2.524701, 2.927311, 2.094423], [1.273961, 1.623399, 4.42418], [4.122318, 1.271213, 3.908349], [1.630868, 4.480376, 4.419175], [4.479225, 4.12819, 3.903344], [5.405434, -0.044467, 6.246335], [3.228484, 2.824278, 6.233101], [-0.0, -0.0, 0.0], [2.877, 2.877, 0.0], [-0.000407, -0.001206, 4.163762], [2.876593, 2.875794, 4.163762], [2.873337, -0.093975, 2.102047], [-0.000875, 2.789846, 2.095844], [2.879849, 0.091564, 6.225477], [6.1e-05, 2.961743, 6.23168]]}}], "superlattice": {"thicknesses_A": {"PbZr₀.₇₅Sn₀.₂₅O₃": 22.9, "YLuO₃": 26.6}, "atoms_held": [1, 3, 6, 8, 11, 14, 17, 20, 23, 26, 29, 31, 34, 36, 39, 42, 45, 48, 51, 53, 56, 59, 63, 66, 70, 73, 76, 79, 82, 85, 89, 92, 95, 98, 102, 105, 108, 111, 115, 118], "structure_before_relaxing_A": {"symbols": ["O", "O", "O", "O", "O", "O", "O", "O", "O", "O", "O", "O", "O", "O", "O", "O", "O", "O", "O", "O", "O", "O", "O", "O", "O", "O", "O", "O", "O", "O", "O", "O", "O", "Zr", "Zr", "Zr", "Zr", "Zr", "Zr", "Zr", "Zr", "Sn", "Sn", "Sn", "Pb", "Pb", "Pb", "Pb", "Pb", "Pb", "Pb", "Pb", "Pb", "Pb", "Pb", "O", "O", "O", "O", "O", "O", "O", "O", "O", "O", "O", "O", "O", "O", "O", "O", "O", "O", "O", "O", "O", "O", "O", "O", "O", "O", "O", "O", "O", "O", "O", "O", "O", "O", "O", "O", "O", "O", "O", "Lu", "Lu", "Lu", "Lu", "Lu", "Lu", "Lu", "Lu", "Lu", "Lu", "Lu", "Lu", "Lu", "Y", "Y", "Y", "Y", "Y", "Y", "Y", "Y", "Y", "Y", "Y", "Y", "Y"], "cell": [[5.754, 0.0, 0.0], [0.0, 5.754, 0.0], [-0.002238, -0.00663, 49.51211]], "positions": [[1.150885, 1.717146, 49.276365], [1.152309, 1.721365, 8.091779], [1.151495, 1.718954, 16.419303], [4.030025, 1.154359, 8.568684], [4.029211, 1.151948, 16.896208], [1.720923, 4.5906, 49.27095], [1.722347, 4.594819, 8.086364], [1.721533, 4.592408, 16.413888], [4.600062, 4.027813, 8.563269], [4.599248, 4.025402, 16.890793], [0.347751, 0.042056, 2.081189], [0.346937, 0.039645, 10.408713], [0.346123, 0.037234, 18.736237], [2.524701, 2.927311, 2.094423], [2.523887, 2.9249, 10.421947], [2.523073, 2.922489, 18.749471], [1.273961, 1.623399, 4.42418], [1.273147, 1.620988, 12.751704], [1.272333, 1.618577, 21.079228], [4.122318, 1.271213, 3.908349], [4.121504, 1.268802, 12.235873], [4.12069, 1.266391, 20.563397], [1.630868, 4.480376, 4.419175], [1.630054, 4.477965, 12.746699], [1.62924, 4.475554, 21.074223], [4.479225, 4.12819, 3.903344], [4.478411, 4.125779, 12.230868], [4.477597, 4.123368, 20.558392], [5.405434, 5.709533, 6.246335], [5.40462, 5.707122, 14.573859], [3.228484, 2.824278, 6.233101], [3.22767, 2.821867, 14.560625], [3.226856, 2.819456, 22.888149], [0.0, 0.0, 0.0], [5.753186, 5.751589, 8.327524], [5.752372, 5.749178, 16.655048], [2.876186, 2.874589, 8.327524], [2.875372, 2.872178, 16.655048], [5.753593, 5.752794, 4.163762], [5.752779, 5.750383, 12.491286], [5.751965, 5.747972, 20.81881], [2.876593, 2.875794, 4.163762], [2.875779, 2.873383, 12.491286], [2.874965, 2.870972, 20.81881], [2.873337, 5.660025, 2.102047], [2.872523, 5.657614, 10.429571], [2.871709, 5.655203, 18.757095], [5.753125, 2.789846, 2.095844], [5.752311, 2.787435, 10.423368], [5.751497, 2.785024, 18.750892], [2.879849, 0.091564, 6.225477], [2.879035, 0.089153, 14.553001], [6.1e-05, 2.961743, 6.23168], [5.753247, 2.959332, 14.559204], [5.752433, 2.956921, 22.886728], [1.072771, 1.798492, 24.332531], [1.072771, 1.798492, 32.52066], [1.072771, 1.798492, 40.708789], [3.949772, 1.065248, 25.562915], [3.949772, 1.065248, 33.751044], [3.949772, 1.065248, 41.939173], [3.95201, 1.071878, 0.615192], [1.799751, 4.675492, 24.332531], [1.799751, 4.675492, 32.52066], [1.799752, 4.675492, 40.708789], [4.676752, 3.942248, 25.562915], [4.676752, 3.942248, 33.751044], [4.676752, 3.942248, 41.939173], [4.67899, 3.948878, 0.615192], [0.829573, 0.428064, 26.994755], [0.829573, 0.428064, 35.182884], [0.829573, 0.428064, 43.371013], [2.042949, 3.305064, 26.994755], [2.042949, 3.305064, 35.182884], [2.042949, 3.305064, 43.371013], [1.072771, 1.798492, 29.65698], [1.072771, 1.798492, 37.845109], [1.072771, 1.798492, 46.033238], [3.949772, 1.065248, 28.426595], [3.949772, 1.065248, 36.614724], [3.949772, 1.065248, 44.802853], [1.799752, 4.675492, 29.65698], [1.799752, 4.675492, 37.845109], [1.799751, 4.675492, 46.033238], [4.676752, 3.942248, 28.426595], [4.676752, 3.942248, 36.614724], [4.676752, 3.942248, 44.802853], [4.91995, 5.312676, 22.900691], [4.91995, 5.312676, 31.08882], [4.91995, 5.312676, 39.276949], [4.919949, 5.312676, 47.465078], [3.706574, 2.435676, 31.08882], [3.706574, 2.435676, 39.276949], [3.706573, 2.435676, 47.465078], [5.751762, 5.74737, 24.947723], [5.751762, 5.74737, 33.135852], [5.751762, 5.74737, 41.323981], [2.874762, 2.87037, 24.947723], [2.874762, 2.87037, 33.135852], [2.874762, 2.87037, 41.323981], [2.877, 2.877, -0.0], [5.751762, 5.74737, 29.041788], [5.751762, 5.74737, 37.229917], [5.751762, 5.74737, 45.418046], [2.874762, 2.87037, 29.041788], [2.874762, 2.87037, 37.229917], [2.874762, 2.87037, 45.418046], [2.957118, 5.454836, 26.994755], [2.957119, 5.454836, 35.182884], [2.957118, 5.454836, 43.371013], [5.669404, 2.577836, 26.994755], [5.669404, 2.577836, 35.182884], [5.669404, 2.577836, 43.371013], [2.792405, 0.285904, 22.900691], [2.792405, 0.285904, 31.08882], [2.792405, 0.285904, 39.276949], [2.792405, 0.285904, 47.465078], [0.080118, 3.162904, 31.08882], [0.080118, 3.162904, 39.276949], [0.080118, 3.162904, 47.465078]]}, "structure_after_relaxing_A": {"symbols": ["O", "O", "O", "O", "O", "O", "O", "O", "O", "O", "O", "O", "O", "O", "O", "O", "O", "O", "O", "O", "O", "O", "O", "O", "O", "O", "O", "O", "O", "O", "O", "O", "O", "Zr", "Zr", "Zr", "Zr", "Zr", "Zr", "Zr", "Zr", "Sn", "Sn", "Sn", "Pb", "Pb", "Pb", "Pb", "Pb", "Pb", "Pb", "Pb", "Pb", "Pb", "Pb", "O", "O", "O", "O", "O", "O", "O", "O", "O", "O", "O", "O", "O", "O", "O", "O", "O", "O", "O", "O", "O", "O", "O", "O", "O", "O", "O", "O", "O", "O", "O", "O", "O", "O", "O", "O", "O", "O", "O", "Lu", "Lu", "Lu", "Lu", "Lu", "Lu", "Lu", "Lu", "Lu", "Lu", "Lu", "Lu", "Lu", "Y", "Y", "Y", "Y", "Y", "Y", "Y", "Y", "Y", "Y", "Y", "Y", "Y"], "cell": [[5.754, 0.0, 0.0], [0.0, 5.754, 0.0], [-0.002238, -0.00663, 49.51211]], "positions": [[1.13406, 1.59925, 48.919439], [1.152309, 1.721365, 8.091779], [1.17767, 1.69826, 16.403275], [4.030025, 1.154359, 8.568684], [4.059152, 1.184933, 16.915601], [1.64322, 4.554085, 48.816742], [1.722347, 4.594819, 8.086364], [1.704083, 4.573712, 16.383841], [4.600062, 4.027813, 8.563269], [4.587746, 4.038087, 16.893415], [0.2793, -0.132028, 2.028578], [0.346937, 0.039645, 10.408713], [0.378038, 0.030455, 18.747974], [2.583658, 2.676235, 2.127784], [2.523887, 2.9249, 10.421947], [2.490907, 2.947479, 18.772752], [1.356327, 1.51775, 4.456922], [1.273147, 1.620988, 12.751704], [1.334703, 1.5971, 21.204984], [4.159717, 1.276081, 3.960253], [4.121504, 1.268802, 12.235873], [4.109273, 1.243436, 20.464542], [1.553752, 4.387709, 4.433378], [1.630054, 4.477965, 12.746699], [1.798143, 4.628214, 21.247714], [4.457023, 4.132469, 3.931644], [4.478411, 4.125779, 12.230868], [4.555128, 4.097829, 20.434652], [5.410114, 5.647981, 6.245942], [5.40462, 5.707122, 14.573859], [3.231434, 2.813352, 6.243985], [3.22767, 2.821867, 14.560625], [3.421768, 2.59006, 22.783574], [-0.05528, -0.009469, -0.077102], [5.753186, 5.751589, 8.327524], [5.761073, 5.746549, 16.667683], [2.876186, 2.874589, 8.327524], [2.865837, 2.879062, 16.654819], [5.770473, 5.765183, 4.166412], [5.752779, 5.750383, 12.491286], [5.721757, 5.744805, 20.852313], [2.875316, 2.879499, 4.181028], [2.875779, 2.873383, 12.491286], [2.917018, 2.922799, 20.816344], [2.89047, 5.9628, 2.160669], [2.872523, 5.657614, 10.429571], [2.882439, 5.681432, 18.760933], [5.742837, 3.026891, 2.156338], [5.752311, 2.787435, 10.423368], [5.713743, 2.767637, 18.695727], [2.880788, 0.102071, 6.23302], [2.879035, 0.089153, 14.553001], [-0.010763, 3.011547, 6.239643], [5.753247, 2.959332, 14.559204], [5.825185, 2.948548, 22.878396], [1.294385, 1.647561, 24.278382], [1.072771, 1.798492, 32.52066], [1.057688, 1.809233, 40.715295], [4.167111, 1.179181, 25.536256], [3.949772, 1.065248, 33.751044], [3.952827, 1.086136, 41.932905], [3.873796, 0.887586, 0.156955], [2.096385, 4.834899, 24.47256], [1.799751, 4.675492, 32.52066], [1.769415, 4.663682, 40.678162], [4.720795, 3.980405, 25.578452], [4.676752, 3.942248, 33.751044], [4.626128, 3.992268, 41.992061], [4.858817, 3.809796, 0.158184], [0.89971, 0.423547, 26.985079], [0.829573, 0.428064, 35.182884], [0.872378, 0.457401, 43.355291], [2.041832, 3.310482, 26.96363], [2.042949, 3.305064, 35.182884], [2.031342, 3.319422, 43.366916], [1.065204, 1.799558, 29.633771], [1.072771, 1.798492, 37.845109], [1.12397, 1.812144, 46.106653], [4.000043, 1.105324, 28.346789], [3.949772, 1.065248, 36.614724], [4.065555, 1.146492, 44.741272], [1.769485, 4.643257, 29.702842], [1.799752, 4.675492, 37.845109], [1.959411, 4.794466, 45.91167], [4.644941, 3.975028, 28.391718], [4.676752, 3.942248, 36.614724], [4.736141, 3.955719, 44.856825], [5.059092, 5.743356, 22.809698], [4.916844, 5.314755, 31.078875], [4.91995, 5.312676, 39.276949], [5.008764, 5.376007, 47.447424], [3.70342, 2.431244, 31.07278], [3.706574, 2.435676, 39.276949], [3.664443, 2.473561, 47.427126], [5.880293, 5.684964, 24.950585], [5.751762, 5.74737, 33.135852], [5.752889, 5.755046, 41.323572], [2.907226, 2.8964, 24.965291], [2.874762, 2.87037, 33.135852], [2.85796, 2.881286, 41.328164], [2.91559, 2.91415, -0.042204], [5.770712, 5.735347, 29.022768], [5.751762, 5.74737, 37.229917], [5.829267, 5.764624, 45.380359], [2.865777, 2.878332, 29.01656], [2.874762, 2.87037, 37.229917], [2.876651, 2.889444, 45.386681], [3.040331, 5.4715, 26.874416], [2.957119, 5.454836, 35.182884], [2.994271, 5.469011, 43.403681], [5.638584, 2.53682, 27.017149], [5.669404, 2.577836, 35.182884], [5.638605, 2.58215, 43.365072], [2.814551, 0.354077, 22.845119], [2.791774, 0.279304, 31.093969], [2.792405, 0.285904, 39.276949], [2.795705, 0.329961, 47.499329], [0.088192, 3.164302, 31.082047], [0.080118, 3.162904, 39.276949], [0.028292, 3.146918, 47.510995]]}}, "run_times": ["r²SCAN relaxation of a strained layer in the DFT code, 4 runs (20 atoms): 55 to 124 s each on 16 vCPUs (AMD EPYC, Intel Xeon).", "r²SCAN bands and permittivity of a strained layer in the DFT code, 2 runs (20 atoms): 135 to 154 s each on 16 vCPUs (Intel Xeon).", "r²SCAN, HSE06, dielectric-dependent hybrid and spin–orbit levels of a strained layer in the DFT code, 2 runs (20 atoms): 167 to 179 s each on 16 vCPUs (AMD EPYC, Intel Xeon).", "r²SCAN relaxation of the superlattice (120 atoms): 880 s on 16 vCPUs (Intel Xeon)."]}